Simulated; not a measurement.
{"material": "amorphous SiO₂/largely crystalline HfO₂ with an oxide layer of 75% Pa and 25% Nb", "family": "dipole layers between amorphous silica and largely crystalline hafnia", "design": {"dopant": "Nb", "codopant": "Pa", "share": 75}, "added_cations_1e14_per_cm2": {"Nb": 1.81, "Pa": 5.44}, "method": "Learned potentials made this structure. NEP89 quenched the two films, and PET-MAD relaxed them, and then, with every mass set to 25 u, melted the middle of the stack at 5000 K, held it at 3200 K for 4.5 ps, cooled it to 1400 K in 9 ps and then to 100 K, and relaxed it. r²SCAN at 500 eV (PAW, Γ point, dipole correction) then relaxed it for up to 12 steps, towards 0.12 eV/Å. Atoms tagged 0 stayed where the potentials put them, and those tagged 2 moved as one body. The undoped stacks' and crystalline oxides' values were calculated beforehand in the DFT code, with the same PAW files. A threshold shift is the vacuum step of a blank, which is the same stack with a layer of HfO₂, less this stack's.", "check_against_measurements": "This method missed its check: for six elements, differences between mean shifts were 0.32 V off, where 0.25 was allowed and predicting no change gives 0.44. That supports a large change's direction, and not its size. The other quantities are unchecked. No measured shift was compared for Nb. No measured shift was compared for Pa.", "limits": "There is no silicon channel, gate metal or fixed charge, and the layer was put at the interface by hand. The potentials have no explicit long-range electrostatics. PET-MAD's energies favour large dipoles more than r²SCAN's do, so it probably exaggerates differences between layers. The slab's free faces can set its gap. The melt's height is fixed by an assumed volume for each oxide, which the added thickness mostly repeats.", "note": "This is one small glass. Its step scatters from glass to glass by 0.6 to 1.2 V, depending on the layer, so only the mean of many is a prediction. A state's shares are as the DFT code divides it among the atoms, and another division would give other shares.", "zero_of_the_shifts": "The blank only adds HfO₂ to HfO₂, which should shift nothing, yet its vacuum step lies 0.26 ± 0.05 V from that of the stack with no layer, for an unknown cause. So the zero of these shifts is unsure by about that much, and those from the blank were mostly more negative than the measured ones. This layer's mean shift is negative from the blank and positive from the stack with no layer, so the calculation doesn't show which way it moves a threshold.", "threshold_shift_of_all_cells_V": {"mean": -0.155, "standard_error": 0.06, "cells": 128, "mean_from_the_stack_with_no_layer": 0.11}, "r2SCAN": {"vacuum_step_hafnia_less_silica_eV": -1.382, "slab_gap_eV": 2.489, "highest_filled_state_shares": {"O": 0.95, "Si": 0.0, "Hf": 0.04, "Pa": 0.01, "Nb": 0.0}, "lowest_empty_state_shares": {"O": 0.11, "Si": 0.0, "Hf": 0.0, "Pa": 0.88, "Nb": 0.01}, "threshold_shift_V": -0.476, "largest_force_left_eV_per_angstrom": 0.114, "dopants": {"Nb": {"effective_coordination_number": 5.49, "oxygen_bond_angstrom": 1.966, "share_of_its_oxygens_on_Si": 0.17, "share_of_its_oxygens_on_Hf": 0.42}, "Pa": {"effective_coordination_number": 5.47, "oxygen_bond_angstrom": 2.171, "share_of_its_oxygens_on_Si": 0.29, "share_of_its_oxygens_on_Hf": 0.54}}, "Si_O_Si_bridges": 43, "oxygens_on_one_Si": 10, "O_O_bonds": 0}, "structure_from_the_learned_potentials": {"cell_angstrom": [10.5, 10.5, 30.0], "elements": "O O Si O Si O O O O O Si Si O O O O O O O Si O O Si O O O O O Si O O O O Si O Si O Si O O Si O O O Si O O O Si O Si Si Si Si Si O O O O O O O O O Si Si Si Si O Si O Si Hf O O O Hf Hf O O O O O O Hf Hf O O O O O O O O O O O O O O O Hf Hf O O Hf Hf O O Hf Hf O O O Hf O O Hf Hf Hf O Hf O O O O O Hf O O Hf Hf O Hf O O O O Hf Hf O O Hf Hf O O O Pa Pa O O O O O O Nb Pa O O Pa O O Pa O Pa O O O O Nb O O", "tags": "0001001101111000001110110011010100000101011001001011111111001111100000001122122121212221211112212222221121111222212211221121211222112111121211121111111111111111111111111111", "positions_angstrom": [[3.497, 2.172, 6.354], [4.709, 10.22, 8.681], [0.591, 2.062, 8.716], [7.426, 2.554, 9.505], [2.102, 1.363, 6.364], [1.678, 7.81, 5.256], [0.846, 2.245, 10.29], [2.67, 4.64, 11.228], [9.574, 1.588, 8.372], [8.776, 0.464, 10.547], [6.734, 3.977, 9.876], [8.425, 4.991, 12.427], [5.296, 3.788, 10.638], [1.025, 2.388, 5.699], [9.637, 4.157, 6.447], [4.038, 8.484, 5.908], [7.383, 0.137, 8.323], [5.687, 0.768, 6.514], [4.646, 8.719, 10.696], [4.275, 4.841, 11.365], [10.32, 6.259, 10.473], [10.448, 8.305, 8.989], [4.576, 1.008, 9.686], [7.708, 4.656, 11.003], [1.365, 6.654, 7.637], [8.922, 6.267, 8.068], [8.094, 7.645, 10.097], [2.35, 7.707, 9.922], [2.509, 8.99, 6.014], [9.406, 8.87, 12.028], [2.26, 10.498, 5.489], [3.158, 1.1, 10.445], [4.19, 7.248, 8.285], [8.236, 1.189, 9.191], [9.948, 6.637, 5.721], [6.011, 10.142, 7.655], [7.526, 5.428, 6.027], [3.989, 7.512, 9.882], [5.747, 3.474, 6.429], [4.486, 10.065, 12.988], [4.978, 2.168, 6.968], [8.029, 6.663, 12.619], [10.004, 3.874, 15.284], [4.911, 2.234, 8.612], [9.001, 5.64, 6.576], [6.824, 8.981, 12.125], [5.216, 6.1, 6.389], [1.629, 1.094, 7.913], [8.398, 3.559, 15.132], [0.963, 3.523, 8.076], [5.391, 9.727, 11.718], [9.452, 7.059, 9.377], [9.188, 0.68, 14.651], [1.772, 1.327, 11.262], [8.07, 8.028, 11.66], [4.598, 6.233, 10.61], [4.649, 4.941, 12.937], [8.182, 1.931, 15.017], [6.573, 4.87, 8.482], [2.074, 9.091, 7.567], [5.12, 7.688, 13.928], [5.662, 0.617, 10.858], [0.137, 1.487, 18.276], [9.994, 4.564, 12.46], [9.762, 10.433, 11.723], [6.244, 4.941, 6.875], [4.938, 7.596, 6.917], [1.471, 7.997, 8.562], [6.199, 8.6, 7.189], [1.042, 6.544, 6.038], [1.518, 5.007, 5.754], [0.704, 3.779, 6.474], [4.272, 8.441, 17.392], [0.46, 6.688, 17.281], [6.292, 6.542, 22.929], [9.792, 4.019, 22.739], [6.27, 9.721, 20.531], [8.041, 5.427, 23.221], [8.037, 9.306, 24.675], [8.208, 10.461, 21.155], [6.291, 4.018, 22.737], [2.514, 5.021, 19.006], [2.791, 6.542, 22.93], [0.117, 1.094, 15.356], [4.54, 5.428, 23.221], [1.04, 0.179, 23.207], [8.044, 6.867, 24.741], [7.526, 8.062, 20.424], [9.79, 1.299, 22.921], [5.267, 9.791, 18.638], [1.126, 0.165, 21.109], [6.218, 4.152, 19.232], [1.061, 5.351, 21.098], [4.538, 9.307, 24.678], [4.541, 6.866, 24.744], [7.877, 5.096, 21.114], [6.288, 9.27, 22.725], [4.539, 4.053, 24.69], [9.791, 6.544, 22.919], [4.539, 1.611, 24.735], [9.791, 9.273, 22.723], [6.292, 8.017, 24.311], [1.384, 6.647, 19.158], [8.593, 2.624, 20.597], [2.791, 9.268, 22.724], [3.411, 8.968, 14.312], [10.023, 1.119, 20.216], [7.755, 4.238, 16.464], [2.031, 4.78, 14.0], [1.04, 5.427, 23.22], [9.791, 8.015, 24.306], [1.042, 4.053, 24.692], [1.04, 1.611, 24.738], [1.46, 9.283, 14.243], [2.791, 8.016, 24.312], [2.79, 1.294, 22.919], [0.801, 2.835, 20.543], [2.597, 3.874, 20.6], [9.791, 2.76, 24.319], [6.29, 2.76, 24.317], [5.839, 5.832, 15.35], [9.79, 4.41, 20.503], [8.039, 4.053, 24.693], [6.105, 8.464, 16.401], [2.789, 4.018, 22.736], [4.528, 5.253, 21.125], [2.74, 8.181, 18.782], [4.539, 0.178, 23.205], [1.036, 6.866, 24.741], [6.29, 1.294, 22.923], [6.652, 3.08, 20.79], [9.556, 8.45, 20.67], [8.04, 1.611, 24.739], [2.677, 9.404, 20.494], [9.757, 4.202, 18.571], [3.778, 4.538, 15.814], [1.153, 8.03, 20.736], [1.039, 9.306, 24.677], [9.077, 5.731, 17.593], [8.04, 0.181, 23.206], [4.392, 0.012, 21.095], [9.846, 9.767, 19.354], [4.612, 1.285, 18.848], [2.79, 2.76, 24.315], [6.362, 1.284, 19.887], [5.092, 2.476, 17.359], [0.763, 9.48, 16.951], [5.461, 4.536, 17.167], [1.254, 2.911, 14.546], [9.471, 0.836, 13.039], [2.26, 2.077, 16.251], [7.35, 6.285, 18.304], [0.854, 10.475, 11.372], [1.949, 1.966, 12.732], [8.769, 9.641, 14.978], [1.418, 0.703, 17.276], [6.031, 6.405, 20.043], [4.119, 2.65, 20.219], [2.681, 0.413, 18.763], [0.26, 8.084, 15.435], [7.813, 4.29, 13.769], [4.864, 8.053, 20.573], [7.015, 7.704, 14.836], [2.803, 7.095, 13.096], [1.197, 5.953, 12.188], [0.076, 6.929, 13.769], [3.248, 7.317, 15.69], [3.568, 9.836, 16.12], [9.785, 6.597, 19.601], [3.984, 5.891, 14.48], [8.716, 6.956, 15.846], [4.817, 6.461, 18.043]]}, "structure_after_r2SCAN": {"cell_angstrom": [10.5, 10.5, 30.0], "elements": "O O Si O Si O O O O O Si Si O O O O O O O Si O O Si O O O O O Si O O O O Si O Si O Si O O Si O O O Si O O O Si O Si Si Si Si Si O O O O O O O O O Si Si Si Si O Si O Si Hf O O O Hf Hf O O O O O O Hf Hf O O O O O O O O O O O O O O O Hf Hf O O Hf Hf O O Hf Hf O O O Hf O O Hf Hf Hf O Hf O O O O O Hf O O Hf Hf O Hf O O O O Hf Hf O O Hf Hf O O O Pa Pa O O O O O O Nb Pa O O Pa O O Pa O Pa O O O O Nb O O", "tags": "0001001101111000001110110011010100000101011001001011111111001111100000001122122121212221211112212222221121111222212211221121211222112111121211121111111111111111111111111111", "positions_angstrom": [[3.497, 2.172, 6.354], [4.709, 10.22, 8.681], [0.591, 2.062, 8.716], [7.417, 2.532, 9.509], [2.102, 1.363, 6.364], [1.678, 7.81, 5.256], [0.843, 2.223, 10.3], [2.62, 4.52, 11.027], [9.574, 1.588, 8.372], [8.789, 0.412, 10.511], [6.692, 3.94, 9.828], [8.385, 4.933, 12.314], [5.26, 3.697, 10.567], [1.025, 2.388, 5.699], [9.637, 4.157, 6.447], [4.038, 8.484, 5.908], [7.383, 0.137, 8.323], [5.687, 0.768, 6.514], [4.655, 8.663, 10.68], [4.205, 4.739, 11.222], [10.229, 6.26, 10.411], [10.448, 8.305, 8.989], [4.575, 1.005, 9.693], [7.615, 4.684, 10.927], [1.365, 6.654, 7.637], [8.922, 6.267, 8.068], [8.029, 7.678, 10.05], [2.337, 7.668, 9.92], [2.509, 8.99, 6.014], [9.405, 8.799, 11.952], [2.26, 10.498, 5.489], [3.174, 1.125, 10.482], [4.19, 7.248, 8.285], [8.236, 1.189, 9.191], [9.948, 6.637, 5.721], [6.011, 10.142, 7.655], [7.526, 5.428, 6.027], [3.976, 7.468, 9.874], [5.747, 3.474, 6.429], [4.421, 9.959, 12.972], [4.978, 2.168, 6.968], [7.976, 6.604, 12.556], [10.102, 3.624, 15.077], [4.911, 2.234, 8.612], [9.001, 5.64, 6.576], [6.786, 8.915, 12.164], [5.216, 6.1, 6.389], [1.629, 1.094, 7.913], [8.489, 3.353, 14.927], [0.963, 3.523, 8.076], [5.364, 9.681, 11.71], [9.398, 7.106, 9.339], [9.281, 0.532, 14.545], [1.773, 1.327, 11.297], [8.036, 7.998, 11.626], [4.575, 6.164, 10.566], [4.544, 4.785, 12.808], [8.231, 1.74, 14.904], [6.573, 4.87, 8.482], [2.074, 9.091, 7.567], [4.928, 7.48, 13.797], [5.652, 0.573, 10.874], [-0.34, 1.193, 18.09], [9.927, 4.485, 12.224], [9.804, 10.355, 11.642], [6.244, 4.941, 6.875], [4.938, 7.596, 6.917], [1.471, 7.997, 8.562], [6.199, 8.6, 7.189], [1.042, 6.544, 6.038], [1.518, 5.007, 5.754], [0.704, 3.779, 6.474], [3.946, 8.072, 17.24], [0.194, 6.403, 17.045], [5.825, 6.203, 22.675], [9.325, 3.68, 22.485], [5.809, 9.434, 20.262], [7.575, 5.088, 22.967], [7.571, 8.967, 24.421], [7.737, 10.163, 20.896], [5.825, 3.679, 22.483], [2.086, 4.713, 18.767], [2.324, 6.203, 22.676], [0.209, 0.954, 15.279], [4.074, 5.089, 22.967], [0.573, -0.16, 22.953], [7.578, 6.528, 24.487], [7.065, 7.74, 20.113], [9.324, 0.96, 22.667], [4.863, 9.523, 18.391], [0.651, -0.161, 20.864], [5.71, 3.836, 19.04], [0.602, 5.047, 20.839], [4.072, 8.968, 24.425], [4.075, 6.527, 24.49], [7.426, 4.799, 20.856], [5.822, 8.931, 22.471], [4.073, 3.714, 24.436], [9.325, 6.206, 22.665], [4.072, 1.272, 24.482], [9.325, 8.934, 22.469], [5.825, 7.678, 24.058], [0.995, 6.337, 18.957], [8.127, 2.324, 20.306], [2.324, 8.929, 22.471], [3.245, 8.792, 14.146], [9.543, 0.794, 20.016], [7.705, 4.005, 16.195], [1.962, 4.657, 13.769], [0.573, 5.088, 22.966], [9.325, 7.676, 24.052], [0.575, 3.714, 24.438], [0.574, 1.272, 24.484], [1.298, 9.051, 14.092], [2.324, 7.677, 24.058], [2.324, 0.955, 22.666], [0.336, 2.521, 20.326], [2.166, 3.551, 20.334], [9.324, 2.422, 24.065], [5.824, 2.421, 24.063], [5.617, 5.573, 15.163], [9.361, 4.074, 20.255], [7.573, 3.714, 24.439], [5.846, 8.106, 16.326], [2.323, 3.679, 22.482], [4.068, 4.897, 20.881], [2.374, 7.831, 18.576], [4.073, -0.161, 22.951], [0.57, 6.527, 24.487], [5.824, 0.955, 22.669], [6.196, 2.733, 20.55], [9.108, 8.138, 20.411], [7.574, 1.272, 24.486], [2.24, 9.104, 20.255], [9.491, 3.95, 18.321], [3.524, 4.176, 15.57], [0.702, 7.738, 20.484], [0.573, 8.967, 24.424], [8.8, 5.498, 17.38], [7.574, -0.158, 22.952], [3.953, -0.333, 20.877], [9.364, 9.46, 19.103], [4.194, 1.016, 18.409], [2.324, 2.421, 24.061], [5.858, 0.995, 19.61], [4.995, 2.23, 17.034], [0.544, 9.181, 16.837], [5.43, 4.251, 16.913], [1.611, 2.863, 14.775], [9.525, 0.735, 12.957], [2.23, 1.851, 16.517], [6.955, 5.768, 17.991], [0.9, 10.428, 11.316], [1.933, 1.922, 12.804], [8.841, 9.503, 14.879], [1.007, 0.447, 17.171], [5.61, 6.079, 19.855], [3.582, 2.29, 19.792], [2.283, 0.049, 18.595], [0.062, 7.86, 15.273], [7.839, 4.135, 13.622], [4.45, 7.727, 20.272], [6.76, 7.479, 14.721], [2.713, 6.921, 12.915], [1.11, 5.794, 11.992], [0.023, 6.66, 13.64], [2.989, 7.076, 15.514], [3.427, 9.573, 15.96], [9.348, 6.341, 19.308], [3.752, 5.682, 14.288], [8.479, 6.794, 15.654], [4.504, 6.089, 17.86]]}, "run_times": ["melt and quench of 2 cells with the learned potential PET-MAD, 64 runs (172 atoms): 2,257 to 5,533 s each on 4 vCPUs (AMD EPYC, Intel Xeon).", "r²SCAN relaxation, 128 runs (172 atoms): 308 to 2,374 s each on 16 vCPUs (AMD EPYC, Intel Xeon).", "HSE06 single point, 4 runs (172 atoms): 555 to 691 s each on 16 vCPUs (AMD EPYC)."]}